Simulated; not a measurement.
{"formula": "CoFeS2", "space_group": "Aem2", "property": "magnetic ordering temperature, exchange couplings and magnons", "method": {"name": "r²SCAN linear response, with a classical Monte Carlo", "program": "The DFT code and UppASD 6.0.2"}, "notes": ["These values belong to the calculated collinear order, which may well not be the real one, and another order would have others.", "The spins are turned slightly, with all the electrons free to relax, and the energy is mapped on E = −Σ J e·e over pairs of unit vectors, so a positive J favours parallel spins.", "The model leaves out anisotropy, which can hold a collinear order against a small gain.", "The Curie–Weiss temperature is much rougher than an ordering temperature, and can have the wrong sign where couplings compete.", "A coupling's neighbours are the number of such pairs that an atom of its first site has, on average.", "An element's sites are numbered as they come in the structure.", "The remaining notes are on the crystal's structure and ground state.", "r²SCAN's large moments can open a gap in a chalcogenide or pnictide of Fe, Co or Ni that is really a metal, as FeSe is, though a real gap may also be over twice as wide.", "r²SCAN+rVV10 can choose the wrong magnetic order, or give one to a crystal that really has none."], "caution": "Some of these results are doubtful; see the notes after them.", "values": {"neel_temperature_K": null, "mean_field_temperature_K": null, "curie_weiss_temperature_K": -996, "model_keeps_the_order": false, "magnon_bandwidth_meV": null, "mean_spins_with_what_they_induce_μB": {"Co": 1.95, "Fe": 3.49}, "chief_couplings": [{"pair": "Co–Fe", "distance_Å": 2.63, "neighbours": 2, "spins": "parallel", "J_meV": -21.5}, {"pair": "Co–Fe", "distance_Å": 2.68, "neighbours": 2, "spins": "opposed", "J_meV": -28.8}, {"pair": "Co–Co", "distance_Å": 3.65, "neighbours": 2, "spins": "opposed", "J_meV": -31.4}, {"pair": "Co–Co", "distance_Å": 3.84, "neighbours": 2, "spins": "parallel", "J_meV": -9.4}, {"pair": "Fe–Fe", "distance_Å": 3.65, "neighbours": 2, "spins": "opposed", "J_meV": -74.5}, {"pair": "Fe–Fe", "distance_Å": 3.84, "neighbours": 2, "spins": "opposed", "J_meV": -46.2}, {"pair": "Fe–Fe", "distance_Å": 5.35, "neighbours": 2, "spins": "parallel", "J_meV": 12.6}, {"pair": "Fe–Fe", "distance_Å": 7.31, "neighbours": 2, "spins": "parallel", "J_meV": -1.4}, {"pair": "Fe–Fe", "distance_Å": 7.31, "neighbours": 4, "spins": "opposed", "J_meV": -0.4}, {"pair": "Fe–Fe", "distance_Å": 7.31, "neighbours": 4, "spins": "opposed", "J_meV": 0.0}]}, "structure": {"cell": {"a": 3.65, "b": 7.683, "c": 10.077}, "sites": [["Co", "4a", 0, 0, 0], ["Fe", "4c", 0.4898, 0.25, 0.0198], ["S", "4b", 0.5, 0, 0.1389], ["S", "4c", 0.017, 0.25, 0.3834]], "relaxed_in": "r²SCAN+rVV10", "starting_structure": "a calculated one from the Alexandria database"}, "ground_state": {"method": "r²SCAN+rVV10", "program": "dft", "energy_above_hull_meV_per_atom": 65, "magnetic_order": "antiferromagnetic"}, "notes_on_the_results": {"notes": ["In this calculation it is an insulator. The moment on S2 (0.10 μB) counts as induced, and not as a spin. Induced moments are by Hirshfeld's partitioning.", "All of one atom's couplings add up to: Co +59.1, Fe +292 meV. In such a sum each counts as positive where it favours this order. The model fades them out between 7 and 14 Å, and each sum is of the faded ones, though the chief couplings are given whole. In the model, parallel spins lie 206 meV per spin above this order, with the structure held.", "Cooled in UppASD, the model ends in a spiral or canted state, 4.9 meV per spin below this order. That gain is 5.3% of the cooled state's energy. In that state the Co–Fe pairs at 2.63 Å that are parallel in this order have a mean cosine of +0.19, and the Co–Fe pairs at 2.68 Å that are opposed in this order have a mean cosine of −0.19.", "In a classical Monte Carlo (UppASD) the cooled state orders at 647 K, against 1110 K in mean field. Since that state isn't the collinear order that was calculated, neither of its temperatures is given as a value. Couplings from small turns may not hold so far from the calculated order, so they suggest only that turning some spins would lower it. In one direction its order has next to no stiffness, since its layers or chains are hardly coupled or since couplings cancel, and a lone layer or chain of such spins never quite orders. So the Monte Carlo's figure is only an estimate: the temperature at which the order spreads across the finite sample that was simulated, or across one of its layers. Whether and where the real crystal orders would depend on its anisotropy and on quantum fluctuations, which are left out.", "The response is on a k-mesh of 180 points, with a smearing of 0.05 eV.", "With the same couplings, quantum spins that all had one S would have mean-field and Curie–Weiss temperatures (S + 1)/S times as large as these classical ones. But the model's moments differ in size, and if the real spins do too, no such factor holds.", "For Cr, Mn, Fe and Ni, r²SCAN's couplings are usually too strong (judging by Alaei et al., arXiv:2504.15764). Classical spins order too low, which partly hides that in the temperature.", "The remaining notes are on the crystal's structure and ground state.", "The crystal's relaxation began in space group P-4m2 with 4 atoms in the primitive cell, and didn't keep that symmetry."]}, "run_times": {"this_property": ["r²SCAN single point (16 atoms, 60 k-points, spin-polarised, light settings): 21 s on 4 vCPUs (AMD EPYC).", "r²SCAN single point with exchange couplings (16 atoms, 180 k-points, spin-polarised): 5.7 min on 16 vCPUs (Intel Xeon).", "UppASD, classical Heisenberg Monte Carlo temperature scan with the model's ground state (8 spins and 1,288 couplings per cell, supercells of some thousands of spins): 3.7 min on 2 vCPUs (AMD EPYC).", "Together these used 1.7 vCPU-hours."]}}